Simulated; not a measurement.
{"formula": "Sr3GaN3", "space_group": "Pnma", "property": "electric field gradients and quadrupole couplings", "method": {"name": "r²SCAN", "program": "dft", "known_error": "In our tests on 74 crystals, 83 quadrupole couplings of various elements lay typically 10% from the measured ones, and within 25% four times in five, though small ones can be far off."}, "notes": ["The gradients are for atoms at rest. Vzz is the tensor's principal value of largest size. A coupling is the size of eQVzz/h, for the isotope's tabulated quadrupole moment Q (Stone, IAEA, INDC(NDS)-0833, 2021). A site's number counts its element's sites in the structure's order.", "The remaining notes are on the crystal's structure and ground state.", "The gap in r²SCAN is typically 20 to 30% too narrow, by our tests."], "caution": "Some of these results are doubtful; see the notes after them.", "structure": {"cell": {"a": 11.325, "b": 3.621, "c": 11.705}, "sites": [["Sr", "4c", 0.0866, 0.25, 0.097], ["Sr", "4c", 0.2774, 0.25, 0.3057], ["Sr", "4c", 0.3719, 0.25, 0.0128], ["Ga", "4c", 0.0409, 0.25, 0.7106], ["N", "4c", 0.0412, 0.25, 0.3444], ["N", "4c", 0.0714, 0.25, 0.8755], ["N", "4c", 0.2068, 0.25, 0.639]], "relaxed_in": "r²SCAN", "starting_structure": "a calculated one from the Alexandria database"}, "values": {"sites": {"Sr1": {"Vzz_1e21_V_per_m2": 1.84, "asymmetry": 0.8, "isotope": "87Sr", "quadrupole_coupling_size_MHz": 13.6, "highest_NQR_line_MHz": 2.14}, "Sr2": {"Vzz_1e21_V_per_m2": 8.34, "asymmetry": 0.36, "isotope": "87Sr", "quadrupole_coupling_size_MHz": 61.5, "highest_NQR_line_MHz": 10.1}, "Sr3": {"Vzz_1e21_V_per_m2": 13.0, "asymmetry": 0.01, "isotope": "87Sr", "quadrupole_coupling_size_MHz": 96.0, "highest_NQR_line_MHz": 16.0}, "Ga": {"Vzz_1e21_V_per_m2": -5.85, "asymmetry": 0.06, "Vzz_axis": "at 18° to its shortest bond (to N)", "isotope": "69Ga", "quadrupole_coupling_size_MHz": 24.2, "highest_NQR_line_MHz": 12.1}, "N1": {"Vzz_1e21_V_per_m2": 5.46, "asymmetry": 0.66, "isotope": "14N", "quadrupole_coupling_size_MHz": 2.7, "highest_NQR_line_MHz": 2.47}, "N2": {"Vzz_1e21_V_per_m2": 4.92, "asymmetry": 0.31, "isotope": "14N", "quadrupole_coupling_size_MHz": 2.43, "highest_NQR_line_MHz": 2.01}, "N3": {"Vzz_1e21_V_per_m2": 5.32, "asymmetry": 0.27, "isotope": "14N", "quadrupole_coupling_size_MHz": 2.63, "highest_NQR_line_MHz": 2.15}}}, "ground_state": {"method": "r²SCAN", "program": "dft", "energy_above_hull_meV_per_atom": 84, "magnetic_order": "none"}, "notes_on_the_results": {"notes": ["Among the atoms of Ga, Vzz lies along 2 different directions.", "By Löwdin's projections, Ga's p orbital along the axis of Vzz holds 0.55 electrons, and the two across it 0.52 each on average. These counts move charge from anions to cations, so they compare only between sites with like neighbours, and to about 0.03 electron. In our tests an imbalance of under 0.2 electron followed the gradient poorly.", "Where the asymmetry is near 1, Vzz's sign and axis say little.", "The remaining notes are on the crystal's structure and ground state.", "The crystal lies 84 meV per atom above another structure of this formula, a measured one (COD 4313275) in space group P6_3/m."]}, "run_times": {"this_property": ["r²SCAN single point with electric field gradients (28 atoms, 90 k-points): 11 s on 16 vCPUs (AMD EPYC).", "r²SCAN single point (28 atoms, 90 k-points): 17 s on 16 vCPUs (AMD EPYC).", "Together these used 7.5 vCPU-minutes."]}}